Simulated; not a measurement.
{"formula": "Ca4GeN4", "space_group": "P2_1/c", "property": "shifts of the vibrations at Γ with pressure", "method": {"name": "harmonic modes at Γ, from force constants by perturbation theory in r²SCAN, in cells with 2% less and more volume, with the shape and atoms relaxed", "program": "The DFT code, with our own scripts for the modes and their slopes", "known_error": "In our tests on 14 insulators without moments, half of 62 measured slopes, all under 10 cm⁻¹ per GPa, were met within 0.4, and nine in ten within 1.1."}, "notes": ["A Grüneisen parameter is −d ln ν/d ln V, and a slope is that times the frequency over the bulk modulus, both at zero pressure and 0 K.", "In our tests, two codes' Grüneisen parameters differed by up to 0.15 for lines above 170 cm⁻¹, and mostly by up to 0.4 for those from 90 to 150, and none under 90 was compared. For a line near 90 cm⁻¹ that pressure softens fast, they were −5.9 and −4.4.", "Polar modes are taken at their transverse frequencies.", "The cell's angles change too, so the axes' changes needn't add up to the volume's.", "The remaining notes are on the crystal's structure and ground state.", "The gap in r²SCAN is typically 20 to 30% too narrow, by our tests."], "values": {"highest_mode_slope_cm-1_per_GPa": 7.5, "highest_mode_gruneisen_parameter": 0.99, "least_gruneisen_parameter_of_modes_from_50_cm-1": 0.6, "modes": [{"frequency_cm-1": 92, "symmetry": "Bu", "allowed_in": "infrared", "gruneisen_parameter": 3.1, "slope_cm-1_per_GPa": 3.2, "kinetic_energy_and_motion": "Ca 47%, Ge 35%, N 18%"}, {"frequency_cm-1": 97, "symmetry": "Au", "allowed_in": "infrared", "gruneisen_parameter": 2.5, "slope_cm-1_per_GPa": 2.7, "kinetic_energy_and_motion": "Ca 86%"}, {"frequency_cm-1": 110, "symmetry": "Ag", "allowed_in": "Raman", "gruneisen_parameter": 1.8, "slope_cm-1_per_GPa": 2.1, "kinetic_energy_and_motion": "Ca 71%, Ge 15%"}, {"frequency_cm-1": 112, "symmetry": "Bg", "allowed_in": "Raman", "gruneisen_parameter": 2.1, "slope_cm-1_per_GPa": 2.6, "kinetic_energy_and_motion": "Ca 69%, Ge 18%"}, {"frequency_cm-1": 116, "symmetry": "Au", "allowed_in": "infrared", "gruneisen_parameter": 2.3, "slope_cm-1_per_GPa": 3.0, "kinetic_energy_and_motion": "Ca 55%, Ge 25%, N 20%"}, {"frequency_cm-1": 123, "symmetry": "Bu", "allowed_in": "infrared", "gruneisen_parameter": 1.4, "slope_cm-1_per_GPa": 1.9, "kinetic_energy_and_motion": "Ca 95%"}, {"frequency_cm-1": 124, "symmetry": "Ag", "allowed_in": "Raman", "gruneisen_parameter": 2.5, "slope_cm-1_per_GPa": 3.4, "kinetic_energy_and_motion": "Ca 72%, N 19%"}, {"frequency_cm-1": 137, "symmetry": "Bg", "allowed_in": "Raman", "gruneisen_parameter": 2.5, "slope_cm-1_per_GPa": 3.8, "kinetic_energy_and_motion": "Ca 87%"}, {"frequency_cm-1": 137, "symmetry": "Au", "allowed_in": "infrared", "gruneisen_parameter": 0.6, "slope_cm-1_per_GPa": 1.0, "kinetic_energy_and_motion": "Ca 66%, Ge 23%"}, {"frequency_cm-1": 139, "symmetry": "Bu", "allowed_in": "infrared", "gruneisen_parameter": 2.7, "slope_cm-1_per_GPa": 4.2, "kinetic_energy_and_motion": "Ca 87%"}, {"frequency_cm-1": 140, "symmetry": "Ag", "allowed_in": "Raman", "gruneisen_parameter": 1.5, "slope_cm-1_per_GPa": 2.4, "kinetic_energy_and_motion": "Ca 67%, Ge 24%"}, {"frequency_cm-1": 145, "symmetry": "Bg", "allowed_in": "Raman", "gruneisen_parameter": 0.6, "slope_cm-1_per_GPa": 1.0, "kinetic_energy_and_motion": "Ca 82%"}, {"frequency_cm-1": 149, "symmetry": "Ag", "allowed_in": "Raman", "gruneisen_parameter": 1.1, "slope_cm-1_per_GPa": 1.8, "kinetic_energy_and_motion": "Ca 50%, Ge 38%"}, {"frequency_cm-1": 151, "symmetry": "Au", "allowed_in": "infrared", "gruneisen_parameter": 1.4, "slope_cm-1_per_GPa": 2.3, "kinetic_energy_and_motion": "Ca 72%, Ge 17%"}, {"frequency_cm-1": 162, "symmetry": "Bg", "allowed_in": "Raman", "gruneisen_parameter": 1.1, "slope_cm-1_per_GPa": 1.9, "kinetic_energy_and_motion": "Ca 49%, Ge 41%"}, {"frequency_cm-1": 163, "symmetry": "Bu", "allowed_in": "infrared", "gruneisen_parameter": 2.5, "slope_cm-1_per_GPa": 4.5, "kinetic_energy_and_motion": "Ca 67%, N 28%"}, {"frequency_cm-1": 167, "symmetry": "Ag", "allowed_in": "Raman", "gruneisen_parameter": 1.1, "slope_cm-1_per_GPa": 2.1, "kinetic_energy_and_motion": "Ca 64%, Ge 21%"}, {"frequency_cm-1": 171, "symmetry": "Bg", "allowed_in": "Raman", "gruneisen_parameter": 1.92, "slope_cm-1_per_GPa": 3.6, "kinetic_energy_and_motion": "Ca 86%"}, {"frequency_cm-1": 172, "symmetry": "Au", "allowed_in": "infrared", "gruneisen_parameter": 2.54, "slope_cm-1_per_GPa": 4.8, "kinetic_energy_and_motion": "Ca 71%, Ge 22%"}, {"frequency_cm-1": 175, "symmetry": "Au", "allowed_in": "infrared", "gruneisen_parameter": 1.3, "slope_cm-1_per_GPa": 2.5, "kinetic_energy_and_motion": "Ca 86%"}, {"frequency_cm-1": 177, "symmetry": "Bg", "allowed_in": "Raman", "gruneisen_parameter": 1.05, "slope_cm-1_per_GPa": 2.1, "kinetic_energy_and_motion": "Ca 49%, Ge 37%"}, {"frequency_cm-1": 179, "symmetry": "Ag", "allowed_in": "Raman", "gruneisen_parameter": 1.34, "slope_cm-1_per_GPa": 2.6, "kinetic_energy_and_motion": "Ca 94%"}, {"frequency_cm-1": 180, "symmetry": "Bu", "allowed_in": "infrared", "gruneisen_parameter": 2.22, "slope_cm-1_per_GPa": 4.4, "kinetic_energy_and_motion": "Ca 90%"}, {"frequency_cm-1": 181, "symmetry": "Au", "allowed_in": "infrared", "gruneisen_parameter": 1.49, "slope_cm-1_per_GPa": 3.0, "kinetic_energy_and_motion": "Ca 83%"}, {"frequency_cm-1": 195, "symmetry": "Ag", "allowed_in": "Raman", "gruneisen_parameter": 1.64, "slope_cm-1_per_GPa": 3.6, "kinetic_energy_and_motion": "Ca 69%, Ge 22%"}, {"frequency_cm-1": 201, "symmetry": "Bu", "allowed_in": "infrared", "gruneisen_parameter": 1.74, "slope_cm-1_per_GPa": 3.9, "kinetic_energy_and_motion": "Ca 63%, Ge 23%"}, {"frequency_cm-1": 202, "symmetry": "Bg", "allowed_in": "Raman", "gruneisen_parameter": 1.17, "slope_cm-1_per_GPa": 2.6, "kinetic_energy_and_motion": "Ca 64%, N 23%"}, {"frequency_cm-1": 207, "symmetry": "Bg", "allowed_in": "Raman", "gruneisen_parameter": 1.27, "slope_cm-1_per_GPa": 2.9, "kinetic_energy_and_motion": "Ge 49%, Ca 34%, N 18%; shifts GeN₄ groups"}, {"frequency_cm-1": 208, "symmetry": "Ag", "allowed_in": "Raman", "gruneisen_parameter": 1.43, "slope_cm-1_per_GPa": 3.3, "kinetic_energy_and_motion": "Ca 50%, Ge 35%, N 15%"}, {"frequency_cm-1": 209, "symmetry": "Au", "allowed_in": "infrared", "gruneisen_parameter": 0.93, "slope_cm-1_per_GPa": 2.1, "kinetic_energy_and_motion": "Ca 79%"}, {"frequency_cm-1": 219, "symmetry": "Bu", "allowed_in": "infrared", "gruneisen_parameter": 1.12, "slope_cm-1_per_GPa": 2.7, "kinetic_energy_and_motion": "Ca 94%"}, {"frequency_cm-1": 223, "symmetry": "Au", "allowed_in": "infrared", "gruneisen_parameter": 1.0, "slope_cm-1_per_GPa": 2.5, "kinetic_energy_and_motion": "Ca 57%, Ge 33%"}, {"frequency_cm-1": 223, "symmetry": "Ag", "allowed_in": "Raman", "gruneisen_parameter": 1.23, "slope_cm-1_per_GPa": 3.0, "kinetic_energy_and_motion": "Ca 78%"}, {"frequency_cm-1": 226, "symmetry": "Bg", "allowed_in": "Raman", "gruneisen_parameter": 1.06, "slope_cm-1_per_GPa": 2.7, "kinetic_energy_and_motion": "Ca 82%"}, {"frequency_cm-1": 235, "symmetry": "Bu", "allowed_in": "infrared", "gruneisen_parameter": 1.09, "slope_cm-1_per_GPa": 2.8, "kinetic_energy_and_motion": "Ca 65%, Ge 27%"}, {"frequency_cm-1": 235, "symmetry": "Bg", "allowed_in": "Raman", "gruneisen_parameter": 1.09, "slope_cm-1_per_GPa": 2.8, "kinetic_energy_and_motion": "Ca 88%"}, {"frequency_cm-1": 237, "symmetry": "Bg", "allowed_in": "Raman", "gruneisen_parameter": 1.35, "slope_cm-1_per_GPa": 3.6, "kinetic_energy_and_motion": "Ca 72%, N 23%"}, {"frequency_cm-1": 238, "symmetry": "Au", "allowed_in": "infrared", "gruneisen_parameter": 1.9, "slope_cm-1_per_GPa": 5.0, "kinetic_energy_and_motion": "Ca 79%, N 16%"}, {"frequency_cm-1": 239, "symmetry": "Ag", "allowed_in": "Raman", "gruneisen_parameter": 0.99, "slope_cm-1_per_GPa": 2.6, "kinetic_energy_and_motion": "Ca 59%, Ge 21%, N 19%"}, {"frequency_cm-1": 244, "symmetry": "Au", "allowed_in": "infrared", "gruneisen_parameter": 1.1, "slope_cm-1_per_GPa": 3.0, "kinetic_energy_and_motion": "Ca 78%"}, {"frequency_cm-1": 244, "symmetry": "Ag", "allowed_in": "Raman", "gruneisen_parameter": 1.38, "slope_cm-1_per_GPa": 3.7, "kinetic_energy_and_motion": "Ca 78%, N 16%"}, {"frequency_cm-1": 248, "symmetry": "Bu", "allowed_in": "infrared", "gruneisen_parameter": 1.14, "slope_cm-1_per_GPa": 3.1, "kinetic_energy_and_motion": "Ca 76%"}, {"frequency_cm-1": 257, "symmetry": "Ag", "allowed_in": "Raman", "gruneisen_parameter": 1.11, "slope_cm-1_per_GPa": 3.1, "kinetic_energy_and_motion": "Ca 88%"}, {"frequency_cm-1": 259, "symmetry": "Bg", "allowed_in": "Raman", "gruneisen_parameter": 1.01, "slope_cm-1_per_GPa": 2.9, "kinetic_energy_and_motion": "Ca 71%, N 24%"}, {"frequency_cm-1": 262, "symmetry": "Bu", "allowed_in": "infrared", "gruneisen_parameter": 0.87, "slope_cm-1_per_GPa": 2.5, "kinetic_energy_and_motion": "Ca 70%, Ge 26%"}, {"frequency_cm-1": 263, "symmetry": "Ag", "allowed_in": "Raman", "gruneisen_parameter": 1.27, "slope_cm-1_per_GPa": 3.7, "kinetic_energy_and_motion": "Ca 84%"}, {"frequency_cm-1": 267, "symmetry": "Au", "allowed_in": "infrared", "gruneisen_parameter": 1.82, "slope_cm-1_per_GPa": 5.4, "kinetic_energy_and_motion": "Ca 67%, N 25%"}, {"frequency_cm-1": 268, "symmetry": "Ag", "allowed_in": "Raman", "gruneisen_parameter": 0.95, "slope_cm-1_per_GPa": 2.8, "kinetic_energy_and_motion": "Ca 51%, N 48%"}, {"frequency_cm-1": 269, "symmetry": "Bu", "allowed_in": "infrared", "gruneisen_parameter": 1.48, "slope_cm-1_per_GPa": 4.4, "kinetic_energy_and_motion": "Ca 70%, N 26%"}, {"frequency_cm-1": 271, "symmetry": "Bg", "allowed_in": "Raman", "gruneisen_parameter": 1.57, "slope_cm-1_per_GPa": 4.7, "kinetic_energy_and_motion": "Ca 70%, Ge 15%"}, {"frequency_cm-1": 272, "symmetry": "Bu", "allowed_in": "infrared", "gruneisen_parameter": 1.61, "slope_cm-1_per_GPa": 4.8, "kinetic_energy_and_motion": "N 52%, Ca 44%"}, {"frequency_cm-1": 283, "symmetry": "Au", "allowed_in": "infrared", "gruneisen_parameter": 1.25, "slope_cm-1_per_GPa": 3.9, "kinetic_energy_and_motion": "N 54%, Ca 43%"}, {"frequency_cm-1": 285, "symmetry": "Bu", "allowed_in": "infrared", "gruneisen_parameter": 1.25, "slope_cm-1_per_GPa": 4.0, "kinetic_energy_and_motion": "Ca 76%, N 18%"}, {"frequency_cm-1": 290, "symmetry": "Bg", "allowed_in": "Raman", "gruneisen_parameter": 0.94, "slope_cm-1_per_GPa": 3.0, "kinetic_energy_and_motion": "Ca 66%, N 33%"}, {"frequency_cm-1": 301, "symmetry": "Au", "allowed_in": "infrared", "gruneisen_parameter": 1.18, "slope_cm-1_per_GPa": 3.9, "kinetic_energy_and_motion": "Ca 87%"}, {"frequency_cm-1": 301, "symmetry": "Bg", "allowed_in": "Raman", "gruneisen_parameter": 1.43, "slope_cm-1_per_GPa": 4.8, "kinetic_energy_and_motion": "Ca 87%"}, {"frequency_cm-1": 306, "symmetry": "Ag", "allowed_in": "Raman", "gruneisen_parameter": 1.5, "slope_cm-1_per_GPa": 5.1, "kinetic_energy_and_motion": "Ca 67%, N 30%"}, {"frequency_cm-1": 307, "symmetry": "Bu", "allowed_in": "infrared", "gruneisen_parameter": 1.44, "slope_cm-1_per_GPa": 4.9, "kinetic_energy_and_motion": "Ca 63%, N 32%"}, {"frequency_cm-1": 308, "symmetry": "Au", "allowed_in": "infrared", "gruneisen_parameter": 1.15, "slope_cm-1_per_GPa": 3.9, "kinetic_energy_and_motion": "N 72%, Ca 21%; turns GeN₄ groups"}, {"frequency_cm-1": 317, "symmetry": "Au", "allowed_in": "infrared", "gruneisen_parameter": 1.06, "slope_cm-1_per_GPa": 3.7, "kinetic_energy_and_motion": "Ca 61%, N 19%, Ge 19%"}, {"frequency_cm-1": 321, "symmetry": "Ag", "allowed_in": "Raman", "gruneisen_parameter": 1.15, "slope_cm-1_per_GPa": 4.1, "kinetic_energy_and_motion": "Ca 60%, N 36%"}, {"frequency_cm-1": 321, "symmetry": "Bg", "allowed_in": "Raman", "gruneisen_parameter": 1.13, "slope_cm-1_per_GPa": 4.0, "kinetic_energy_and_motion": "N 55%, Ca 43%"}, {"frequency_cm-1": 324, "symmetry": "Bu", "allowed_in": "infrared", "gruneisen_parameter": 0.85, "slope_cm-1_per_GPa": 3.0, "kinetic_energy_and_motion": "N 62%, Ca 31%; turns GeN₄ groups"}, {"frequency_cm-1": 331, "symmetry": "Ag", "allowed_in": "Raman", "gruneisen_parameter": 1.09, "slope_cm-1_per_GPa": 4.0, "kinetic_energy_and_motion": "Ca 59%, N 29%"}, {"frequency_cm-1": 338, "symmetry": "Bg", "allowed_in": "Raman", "gruneisen_parameter": 1.08, "slope_cm-1_per_GPa": 4.0, "kinetic_energy_and_motion": "N 63%, Ca 30%"}, {"frequency_cm-1": 344, "symmetry": "Au", "allowed_in": "infrared", "gruneisen_parameter": 1.3, "slope_cm-1_per_GPa": 4.9, "kinetic_energy_and_motion": "N 89%; bends GeN₄ groups"}, {"frequency_cm-1": 346, "symmetry": "Bg", "allowed_in": "Raman", "gruneisen_parameter": 1.46, "slope_cm-1_per_GPa": 5.6, "kinetic_energy_and_motion": "N 65%, Ca 32%; turns GeN₄ groups"}, {"frequency_cm-1": 349, "symmetry": "Bu", "allowed_in": "infrared", "gruneisen_parameter": 1.32, "slope_cm-1_per_GPa": 5.1, "kinetic_energy_and_motion": "N 88%; turns GeN₄ groups"}, {"frequency_cm-1": 351, "symmetry": "Ag", "allowed_in": "Raman", "gruneisen_parameter": 1.38, "slope_cm-1_per_GPa": 5.4, "kinetic_energy_and_motion": "N 92%; turns GeN₄ groups"}, {"frequency_cm-1": 358, "symmetry": "Au", "allowed_in": "infrared", "gruneisen_parameter": 1.36, "slope_cm-1_per_GPa": 5.4, "kinetic_energy_and_motion": "N 79%, Ca 18%; turns GeN₄ groups"}, {"frequency_cm-1": 374, "symmetry": "Ag", "allowed_in": "Raman", "gruneisen_parameter": 1.03, "slope_cm-1_per_GPa": 4.2, "kinetic_energy_and_motion": "N 78%; bends GeN₄ groups"}, {"frequency_cm-1": 382, "symmetry": "Bu", "allowed_in": "infrared", "gruneisen_parameter": 0.91, "slope_cm-1_per_GPa": 3.9, "kinetic_energy_and_motion": "N 77%, Ge 16%; bends GeN₄ groups"}, {"frequency_cm-1": 383, "symmetry": "Au", "allowed_in": "infrared", "gruneisen_parameter": 0.82, "slope_cm-1_per_GPa": 3.5, "kinetic_energy_and_motion": "N 78%, Ge 17%; bends GeN₄ groups"}, {"frequency_cm-1": 391, "symmetry": "Bg", "allowed_in": "Raman", "gruneisen_parameter": 1.04, "slope_cm-1_per_GPa": 4.5, "kinetic_energy_and_motion": "N 90%; bends GeN₄ groups"}, {"frequency_cm-1": 399, "symmetry": "Bu", "allowed_in": "infrared", "gruneisen_parameter": 0.95, "slope_cm-1_per_GPa": 4.2, "kinetic_energy_and_motion": "N 73%, Ca 17%; bends GeN₄ groups"}, {"frequency_cm-1": 408, "symmetry": "Bg", "allowed_in": "Raman", "gruneisen_parameter": 0.86, "slope_cm-1_per_GPa": 3.9, "kinetic_energy_and_motion": "N 81%; bends GeN₄ groups"}, {"frequency_cm-1": 412, "symmetry": "Ag", "allowed_in": "Raman", "gruneisen_parameter": 1.02, "slope_cm-1_per_GPa": 4.6, "kinetic_energy_and_motion": "N 82%; bends GeN₄ groups"}, {"frequency_cm-1": 418, "symmetry": "Bu", "allowed_in": "infrared", "gruneisen_parameter": 0.75, "slope_cm-1_per_GPa": 3.5, "kinetic_energy_and_motion": "N 76%, Ge 15%; bends GeN₄ groups"}, {"frequency_cm-1": 431, "symmetry": "Ag", "allowed_in": "Raman", "gruneisen_parameter": 0.9, "slope_cm-1_per_GPa": 4.3, "kinetic_energy_and_motion": "N 93%; bends GeN₄ groups"}, {"frequency_cm-1": 433, "symmetry": "Au", "allowed_in": "infrared", "gruneisen_parameter": 0.85, "slope_cm-1_per_GPa": 4.1, "kinetic_energy_and_motion": "N 75%, Ge 17%; bends GeN₄ groups"}, {"frequency_cm-1": 445, "symmetry": "Bu", "allowed_in": "infrared", "gruneisen_parameter": 0.84, "slope_cm-1_per_GPa": 4.2, "kinetic_energy_and_motion": "N 84%; bends GeN₄ groups"}, {"frequency_cm-1": 452, "symmetry": "Au", "allowed_in": "infrared", "gruneisen_parameter": 1.05, "slope_cm-1_per_GPa": 5.3, "kinetic_energy_and_motion": "N 93%; bends GeN₄ groups"}, {"frequency_cm-1": 457, "symmetry": "Bg", "allowed_in": "Raman", "gruneisen_parameter": 0.9, "slope_cm-1_per_GPa": 4.5, "kinetic_energy_and_motion": "N 81%; bends GeN₄ groups"}, {"frequency_cm-1": 462, "symmetry": "Ag", "allowed_in": "Raman", "gruneisen_parameter": 1.06, "slope_cm-1_per_GPa": 5.4, "kinetic_energy_and_motion": "N 87%; bends GeN₄ groups"}, {"frequency_cm-1": 466, "symmetry": "Bg", "allowed_in": "Raman", "gruneisen_parameter": 0.9, "slope_cm-1_per_GPa": 4.7, "kinetic_energy_and_motion": "N 89%; bends GeN₄ groups"}, {"frequency_cm-1": 480, "symmetry": "Bu", "allowed_in": "infrared", "gruneisen_parameter": 1.01, "slope_cm-1_per_GPa": 5.4, "kinetic_energy_and_motion": "N 93%; bends GeN₄ groups"}, {"frequency_cm-1": 482, "symmetry": "Ag", "allowed_in": "Raman", "gruneisen_parameter": 0.83, "slope_cm-1_per_GPa": 4.4, "kinetic_energy_and_motion": "N 95%; bends GeN₄ groups"}, {"frequency_cm-1": 499, "symmetry": "Au", "allowed_in": "infrared", "gruneisen_parameter": 0.99, "slope_cm-1_per_GPa": 5.5, "kinetic_energy_and_motion": "N 94%; bends GeN₄ groups"}, {"frequency_cm-1": 502, "symmetry": "Bg", "allowed_in": "Raman", "gruneisen_parameter": 0.96, "slope_cm-1_per_GPa": 5.3, "kinetic_energy_and_motion": "N 93%; bends GeN₄ groups"}, {"frequency_cm-1": 546, "symmetry": "Bg", "allowed_in": "Raman", "gruneisen_parameter": 0.89, "slope_cm-1_per_GPa": 5.4, "kinetic_energy_and_motion": "N 94%; stretches Ge–N antisymmetrically"}, {"frequency_cm-1": 551, "symmetry": "Bu", "allowed_in": "infrared", "gruneisen_parameter": 0.91, "slope_cm-1_per_GPa": 5.5, "kinetic_energy_and_motion": "N 95%; stretches Ge–N antisymmetrically"}, {"frequency_cm-1": 556, "symmetry": "Ag", "allowed_in": "Raman", "gruneisen_parameter": 0.77, "slope_cm-1_per_GPa": 4.8, "kinetic_energy_and_motion": "N 93%; stretches Ge–N antisymmetrically"}, {"frequency_cm-1": 559, "symmetry": "Au", "allowed_in": "infrared", "gruneisen_parameter": 0.95, "slope_cm-1_per_GPa": 5.9, "kinetic_energy_and_motion": "N 88%; stretches Ge–N antisymmetrically"}, {"frequency_cm-1": 567, "symmetry": "Bu", "allowed_in": "infrared", "gruneisen_parameter": 1.08, "slope_cm-1_per_GPa": 6.8, "kinetic_energy_and_motion": "N 89%; stretches Ge–N antisymmetrically"}, {"frequency_cm-1": 575, "symmetry": "Ag", "allowed_in": "Raman", "gruneisen_parameter": 1.13, "slope_cm-1_per_GPa": 7.2, "kinetic_energy_and_motion": "N 90%; stretches Ge–N antisymmetrically"}, {"frequency_cm-1": 584, "symmetry": "Au", "allowed_in": "infrared", "gruneisen_parameter": 0.88, "slope_cm-1_per_GPa": 5.7, "kinetic_energy_and_motion": "N 94%; stretches Ge–N antisymmetrically"}, {"frequency_cm-1": 599, "symmetry": "Bg", "allowed_in": "Raman", "gruneisen_parameter": 1.0, "slope_cm-1_per_GPa": 6.6, "kinetic_energy_and_motion": "N 89%; stretches Ge–N antisymmetrically"}, {"frequency_cm-1": 624, "symmetry": "Bu", "allowed_in": "infrared", "gruneisen_parameter": 1.12, "slope_cm-1_per_GPa": 7.7, "kinetic_energy_and_motion": "N 92%; stretches Ge–N antisymmetrically"}, {"frequency_cm-1": 630, "symmetry": "Ag", "allowed_in": "Raman", "gruneisen_parameter": 1.01, "slope_cm-1_per_GPa": 7.0, "kinetic_energy_and_motion": "N 90%; stretches Ge–N antisymmetrically"}, {"frequency_cm-1": 637, "symmetry": "Au", "allowed_in": "infrared", "gruneisen_parameter": 0.97, "slope_cm-1_per_GPa": 6.8, "kinetic_energy_and_motion": "N 89%; stretches Ge–N antisymmetrically"}, {"frequency_cm-1": 646, "symmetry": "Bg", "allowed_in": "Raman", "gruneisen_parameter": 1.04, "slope_cm-1_per_GPa": 7.4, "kinetic_energy_and_motion": "N 88%; stretches Ge–N antisymmetrically"}, {"frequency_cm-1": 670, "symmetry": "Ag", "allowed_in": "Raman", "gruneisen_parameter": 1.0, "slope_cm-1_per_GPa": 7.5, "kinetic_energy_and_motion": "N 97%; stretches Ge–N"}, {"frequency_cm-1": 674, "symmetry": "Bg", "allowed_in": "Raman", "gruneisen_parameter": 0.99, "slope_cm-1_per_GPa": 7.4, "kinetic_energy_and_motion": "N 98%; stretches Ge–N"}, {"frequency_cm-1": 680, "symmetry": "Bu", "allowed_in": "infrared", "gruneisen_parameter": 0.97, "slope_cm-1_per_GPa": 7.3, "kinetic_energy_and_motion": "N 97%; stretches Ge–N"}, {"frequency_cm-1": 687, "symmetry": "Au", "allowed_in": "infrared", "gruneisen_parameter": 0.99, "slope_cm-1_per_GPa": 7.5, "kinetic_energy_and_motion": "N 95%; stretches Ge–N"}], "bulk_modulus_GPa": 90, "percent_change_of_axes_for_1_percent_of_volume": {"a": 0.28, "b": 0.33, "c": 0.41}}, "structure": {"cell": {"a": 9.232, "b": 6.027, "c": 11.107, "beta": 116.35}, "sites": [["Ca", "4e", 0.0476, 0.0766, 0.3793], ["Ca", "4e", 0.155, 0.0837, 0.1547], ["Ca", "4e", 0.3533, 0.656, 0.2303], ["Ca", "4e", 0.4222, 0.2443, 0.4557], ["Ge", "4e", 0.2304, 0.6405, 0.4473], ["N", "4e", 0.0884, 0.7466, 0.5144], ["N", "4e", 0.1643, 0.0846, 0.8135], ["N", "4e", 0.3024, 0.612, 0.8839], ["N", "4e", 0.4036, 0.5188, 0.6096]], "relaxed_in": "r²SCAN", "starting_structure": "a measured one from the Crystallography Open Database"}, "ground_state": {"method": "r²SCAN", "program": "dft", "energy_above_hull_meV_per_atom": 0, "magnetic_order": "none"}, "notes_on_the_results": {"notes": ["A separate calculation of its harmonic spectrum, by frozen waves, found no imaginary mode at its own wavevectors."]}, "run_times": {"this_property": ["r²SCAN relaxation in a fixed cell, 7 runs (36 atoms, 72 k-points): from 20 s (3 steps) to 52 s (4 steps) on 16 vCPUs (AMD EPYC), summing to 4.5 min.", "r²SCAN DFPT Γ-point phonons with their ground state, 3 runs (36 atoms, 36 k-points): 70 s to 4.3 min each on 16 vCPUs, summing to 8.4 min.", "Together these used 3.4 vCPU-hours."]}}